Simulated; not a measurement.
{"formula": "Ti2Pd2InSb", "space_group": "I-42d", "property": "phonon spectrum", "method": {"name": "harmonic phonons by finite displacements in r²SCAN", "program": "The DFT code for the forces and phonopy 4.13 for the interpolation, with our own scripts for the force constants and sums", "known_error": "In our tests of r²SCAN on insulators without moments, the highest optical frequency at Γ, without any longitudinal shift, was typically 1.3% from the measured one (91 crystals) and the entropy at 298 K 1.2% (62), with nine in ten within about 6 and 4%, but one soft polar mode was 30% too low."}, "notes": ["The force constants are from frozen waves at 4 distinct wavevectors, on a superlattice that is at least 12 Å across.", "The LO–TO splitting is from Born charges and ε∞ found by perturbation theory with r²SCAN.", "The sums over the modes are given whether or not the crystal survives to each temperature, and leave out anharmonicity and thermal expansion.", "An instability between the calculated wavevectors could be missed, as could a weak one to a uniform strain.", "The Debye temperature is that of a Debye spectrum with the same mean frequency, and can lie far from the usual one, which rests on the sound waves.", "The dispersion's lines are in the reciprocal axes of the conventional cell, and run from Γ up to the wave that doubles the primitive cell. A point with * is interpolated, which is least sure for the lowest branches, and can make a real mode imaginary. At ζ = 0 the longitudinal modes have their shift for that direction.", "Wavevectors q are in the reciprocal axes of the conventional cell.", "The values leave out spin–orbit coupling.", "The remaining notes are on the crystal's structure and ground state.", "In an intermetallic compound, boride, carbide or silicide of a transition metal, the gap in r²SCAN can be too wide as well as too narrow."], "structure": {"cell": {"a": 6.166, "c": 12.382}, "sites": [["Ti", "8c", 0, 0, 0.2454], ["Pd", "8d", 0.256, 0.25, 0.125], ["In", "4a", 0, 0, 0], ["Sb", "4b", 0, 0, 0.5]], "relaxed_in": "r²SCAN", "starting_structure": "a calculated one from the Open Quantum Materials Database"}, "values": {"has_imaginary_modes": false, "highest_frequency_cm-1": 247, "optical_frequencies_at_gamma_cm-1": [92, 92, 95, 95, 98, 100, 125, 125, 126, 159, 160, 164, 164, 174, 174, 174, 187, 188, 188, 200, 201, 213, 213, 215, 218, 219, 231, 231, 233, 233, 233, 242, 242], "frequencies_at_zone_boundary_cm-1": {"q = (0, 0, 1)": [65, 65, 65, 65, 92, 92, 93, 93, 115, 115, 125, 125, 163, 163, 172, 172, 174, 174, 176, 176, 182, 182, 183, 183, 223, 223, 224, 224, 232, 232, 234, 234, 234, 234, 234, 234], "q = (1/2, 0, 1/2)": [67, 67, 72, 73, 88, 94, 94, 96, 122, 123, 128, 130, 157, 159, 165, 166, 169, 174, 180, 180, 188, 190, 197, 202, 214, 216, 216, 217, 224, 225, 225, 228, 239, 240, 242, 243], "q = (1/2, 1/2, 0)": [78, 78, 82, 82, 83, 83, 85, 85, 128, 128, 134, 134, 163, 163, 174, 174, 178, 178, 180, 180, 186, 186, 197, 197, 214, 214, 215, 215, 216, 216, 222, 222, 240, 240, 246, 246]}, "dispersion_cm-1": {"(ζ, 0, 0)": {"ζ = 0": [0, 0, 0, 92, 92, 95, 95, 98, 100, 125, 125, 126, 159, 160, 164, 164, 174, 174, 174, 187, 188, 188, 200, 201, 213, 215, 218, 219, 231, 231, 233, 233, 233, 238, 242, 242], "ζ = 1/2*": [64, 66, 78, 79, 85, 85, 96, 100, 116, 125, 129, 129, 159, 161, 163, 164, 166, 175, 178, 182, 184, 195, 195, 202, 214, 214, 218, 221, 222, 225, 226, 230, 233, 241, 242, 242], "ζ = 1": [65, 65, 65, 65, 92, 92, 93, 93, 115, 115, 125, 125, 163, 163, 172, 172, 174, 174, 176, 176, 182, 182, 183, 183, 223, 223, 224, 224, 232, 232, 234, 234, 234, 234, 234, 234]}, "(ζ, ζ, 0)": {"ζ = 0": [0, 0, 0, 92, 92, 95, 95, 98, 100, 125, 125, 126, 159, 160, 164, 164, 174, 174, 174, 187, 188, 188, 200, 201, 213, 215, 218, 219, 231, 231, 233, 233, 233, 238, 242, 242], "ζ = 1/4*": [41, 50, 87, 89, 91, 91, 92, 95, 97, 126, 130, 131, 160, 160, 161, 170, 173, 175, 180, 186, 188, 191, 198, 199, 211, 215, 216, 220, 223, 223, 225, 227, 239, 240, 244, 244], "ζ = 1/2": [78, 78, 82, 82, 83, 83, 85, 85, 128, 128, 134, 134, 163, 163, 174, 174, 178, 178, 180, 180, 186, 186, 197, 197, 214, 214, 215, 215, 216, 216, 222, 222, 240, 240, 246, 246]}, "(0, 0, ζ)": {"ζ = 0": [0, 0, 0, 92, 92, 95, 95, 98, 100, 125, 125, 126, 159, 160, 164, 164, 174, 174, 174, 187, 188, 188, 201, 201, 213, 213, 218, 219, 231, 231, 233, 233, 233, 239, 242, 242], "ζ = 1/2*": [35, 35, 63, 85, 85, 93, 93, 96, 96, 125, 125, 132, 163, 165, 166, 168, 168, 177, 177, 179, 187, 187, 188, 189, 216, 216, 227, 227, 230, 230, 232, 232, 233, 237, 239, 239], "ζ = 1": [65, 65, 65, 65, 92, 92, 93, 93, 115, 115, 125, 125, 163, 163, 172, 172, 174, 174, 176, 176, 182, 182, 183, 183, 223, 223, 224, 224, 232, 232, 234, 234, 234, 234, 234, 234]}}, "density_of_states": {"bin_width_cm-1": 20, "percent_of_modes": [0, 1, 2, 6, 15, 1, 9, 3, 16, 14, 11, 16, 7]}, "mean_frequency_cm-1": 167, "mean_frequency_by_element_cm-1": {"Ti": 207, "Pd": 152, "In": 138, "Sb": 143}, "debye_temperature_of_the_mean_frequency_K": 320, "widest_gap_cm-1": 22, "branch_groups": [{"branches": 12, "range_cm-1": [0, 135], "kinetic_energy_percent": {"Pd": 36, "In": 29, "Sb": 28}}, {"branches": 12, "range_cm-1": [157, 202], "kinetic_energy_percent": {"Pd": 47, "Ti": 23, "Sb": 16, "In": 15}}, {"branches": 12, "range_cm-1": [211, 247], "kinetic_energy_percent": {"Ti": 70, "Pd": 17}}], "zero_point_energy_meV_per_atom": 31.0, "vibrational_free_energy_meV_per_atom": {"50 K": 31, "100 K": 27, "200 K": 9, "298 K": -21, "600 K": -153, "1000 K": -389}, "vibrational_entropy_J_per_K_mol_atoms": {"50 K": 3.0, "100 K": 10.6, "200 K": 24.0, "298 K": 33.1, "600 K": 50.0, "1000 K": 62.6}, "isochoric_heat_capacity_J_per_K_mol_atoms": {"50 K": 6.5, "100 K": 15.7, "200 K": 21.9, "298 K": 23.5, "600 K": 24.6, "1000 K": 24.8}, "isochoric_specific_heat_at_298_K_J_per_g_K": 0.259, "mean_on_site_force_constant_N_per_m": {"Ti": 126, "Pd": 164, "In": 147, "Sb": 168}, "rms_displacement_along_one_axis_at_298_K_Å": {"Ti": 0.075, "Pd": 0.076, "In": 0.077, "Sb": 0.075}, "rms_displacement_along_one_axis_at_0_K_Å": {"Ti": 0.043, "Pd": 0.035, "In": 0.036, "Sb": 0.034}, "rms_displacement_by_axis_at_298_K_Å": {"Ti": {"c": 0.075, "perpendicular to c": 0.075}, "Pd": {"c": 0.076, "perpendicular to c": 0.076}, "In": {"c": 0.077, "perpendicular to c": 0.078}, "Sb": {"c": 0.076, "perpendicular to c": 0.075}}}, "ground_state": {"method": "r²SCAN", "program": "dft", "energy_above_hull_meV_per_atom": 7, "magnetic_order": "none"}, "notes_on_the_results": {"notes": ["The optical frequencies at Γ are without the shift of the longitudinal modes, which takes none above the highest.", "The zone's boundary is listed only where a wave doubles the cell. The softest mode there has 41% of its kinetic energy on Pd, 26% on Sb, 23% on In and 10% on Ti, and moves the atoms mostly perpendicular to c."]}, "run_times": {"this_property": ["r²SCAN single point (12 atoms, 256 k-points): 47 s on 4 vCPUs (Intel Xeon).", "r²SCAN single point, 45 runs: from 36 s (12 atoms, 256 k-points) to 3.1 min (24 atoms, 128 k-points) on 16 vCPUs (Intel Xeon), summing to 71 min.", "r²SCAN DFPT permittivity and Born charges with their ground state (12 atoms, 144 k-points, further k-points of its own for the field's response): 97 s on 16 vCPUs (Intel Xeon).", "phonopy, phonon spectrum and thermal properties from given force constants (12 atoms): 3 s on 4 vCPUs (AMD EPYC).", "phonopy, phonon density of states from given force constants (12 atoms): 2 s on 4 vCPUs (AMD EPYC).", "phonopy, phonon dispersion from given force constants (12 atoms): 1 s on 4 vCPUs (AMD EPYC).", "Together these used 19 vCPU-hours."]}}